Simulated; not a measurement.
{"fragment": "HCHO", "formula": "CH2O", "covered_by": "acac*, 4 in the cell, or 2.3 a nm²", "abbreviations": {"acac": "acetylacetonate, C5H7O2"}, "face": "Mo(110)", "about": "Part of a network of reactions for the thermal atomic layer deposition of Mo on itself. The slab was cut from the crystal at rev-vdW-DF2's lattice (a = 3.149 Å), and is 6.7 Å thick, with its lowest 50% of atoms held. In rev-vdW-DF2's tests of this slab with Cl, CO and an adatom, a finer k-mesh than the energies' moved an energy of adsorption by up to 0.03 eV (1.5%), a wider cell (where the site was the same) by 0.02 eV (0.8%), and more held layers by 0.02 eV (0.9%), where the percentages are of those energies' mean size. ", "method": "Plane-wave PAW DFT in our DFT code. rev-vdW-DF2 made the structures and vibrations, from starts that learned potentials proposed, and r²SCAN+rVV10, optB88-vdW and RPBE are single points on those structures. optB88-vdW is close kin to rev-vdW-DF2, so their agreement shows little. RPBE has no dispersion, so it binds large fragments too weakly, to the slab and to each other. A star marks what is adsorbed. Energies are electronic, with no zero-point energy unless they say so. PET-MAD ran with D3 dispersion. The slab is Mo100, with its lowest 50 atoms held, in a cell of 1.75 nm² by 25 Å, with a dipole correction. Its k-mesh is 2×2 shifted for structures and 3×3 for energies, which are extrapolated from a Gaussian smearing of 0.2 eV. Each energy had a search for lower electronic states. rev-vdW-DF2's also tested for a magnet, and the other methods have spin only where it found one. In a bond or a structure the slab's atoms are marked (s) and the layer's (l), and z is from the slab's highest atom under the layer alone. Atoms count as bonded within 1.22 times the sum of their covalent radii plus 0.1 Å, and hollows of different stacking aren't told apart. Wavenumbers are with the slab held still, so by the reduced mass the stretch of a bond to one of its atoms is too low, by up to about half where that atom is much the lighter. The layer is held still too, so the stretch of a heavy atom's bond to one of its light atoms can be several times too low. The layer's copies are spectators, and whatever the equation names is added to them. Every structure has that same count, which stay whole on the slab but are arranged anew, and its energy is taken against the layer alone, as its own search arranged it, which needn't be the lowest way. What is added can squeeze the spectators into the rest of a small cell, which can cost more than on a wide face at this coverage. Only a metal atom that is added, bare or in a complex, may bond to spectators, and not if one of its ligands is their like. Any other bond to one counts as another species, and so as another step. Whether such a layer would form, or last at a process's temperature, isn't tested here.", "the_layer_alone_in_rev-vdW-DF2": {"copies_by_their_bonds": {"C to 1 Mo (×2); C to 2 Mo; O to 2 Mo (×2)": 3, "C to 2 Mo (×3); O to 2 Mo; O to 3 Mo": 1}}, "known_errors": ["Against 9 binding energies of H, O and small molecules on Ru, Rh and Ir, derived from measurements, the mean absolute error was 0.33 eV (29% of the mean size) in rev-vdW-DF2, 0.49 (43%) in r²SCAN+rVV10, 0.33 (29%) in optB88-vdW and 0.29 (25%) in RPBE. In rev-vdW-DF2, all of them were too strong. RPBE's error is mostly that of NH₃ and two alkanes, which it binds too weakly or not at all. In rev-vdW-DF2, 7 differences between them of over 0.2 eV (0.61 on average) were 25% off, and 100% had the right sign. So rev-vdW-DF2 missed our pass mark (0.2 eV and 25%, with differences under 50% off and 85% right in sign). Trends between faces are barely tested. No measured case had a halogen, a precursor or a large ligand, or was on Mo or a compound.", "That check is of clean faces. Among spectators only two values were checked, water's binding among O on Ru and CO's barrier to burning among O on Rh (with 0.44 of a layer, against the measured 0.5), and the mean absolute error was 0.18 eV (20% of the mean size) in rev-vdW-DF2, 0.33 (37%) in r²SCAN+rVV10, 0.18 (21%) in optB88-vdW and 0.27 (30%) in RPBE. These are too few for a pass.", "A lower arrangement may exist. A fragment that is no step's reactant has seldom had such a start.", "Of 161 random states and tops on covered faces, a search twice as long from another seed found one lower by over 0.1 eV for 29 (18%), by 1.12 eV at most, and only a higher one for 25. It found one for 1 of the 2 that had none.", "In 14 random cases with no spin in the narrower cells, VASP's r²SCAN+rVV10 gave the saddles' heights over their two ends within 0.008 eV of this program's on average (1.0% of their mean size), and 0.04 eV at worst."], "search": "The learned potential PET-MAD relaxed 73 starts, and then 48 changes to the lowest. Some were set aside, as it broke up (1 start). Another learned potential relaxed the lowest again. DFT relaxed 4 of the proposed structures.", "reaction": "HCHO(g) → HCHO*", "its_energy_eV": {"covered": {"rev-vdW-DF2": -2.02, "r²SCAN+rVV10": -2.47, "signs": "agree"}, "clean": {"rev-vdW-DF2": -2.39, "r²SCAN+rVV10": -2.68, "optB88-vdW": -2.33, "RPBE": -1.57}}, "rise_from_the_clean_face_eV": {"rev-vdW-DF2": 0.37, "signs": "agree"}, "in_rev-vdW-DF2": {"bonded": "C to 3 Mo; H to 1 Mo; O to 2 Mo", "bonded_on_the_clean_face": "C to 3 Mo; H to 1 Mo; O to 2 Mo", "bonds_to_the_slab_Å": {"C1–Mo(s)": [2.3, 2.48, 2.54], "H3–Mo(s)": [2.08], "O4–Mo(s)": [2.12, 2.21]}, "own_bonds_Å": {"C1–H2": 1.1, "C1–H3": 1.15, "C1–O4": 1.43}, "bader_charge_e": -1.0, "bader_charges_e": {"C1": 0.03, "H2": 0.06, "H3": -0.03, "O4": -1.06}, "work_function_eV": {"the_layer_alone": 3.74, "with_it": 3.63}, "wavenumbers_cm-1": "189 212 308 384 433 568 867 1071 1157 1375 2390 2969", "to_the_nearest_spectators_Å": ["H2–H(l) 2.32", "O4–H(l) 2.52", "H2–H(l) 2.90"], "structure_Å": "C1 0.00 0.00 1.66; H2 0.34 -0.63 2.50; H3 0.35 1.07 1.93; O4 -1.43 0.01 1.56; Mo(s) -1.19 -1.27 -0.11; Mo(s) 1.38 -1.29 -0.03; Mo(s) 0.65 1.31 -0.11; Mo(s) -2.16 1.27 -0.10; H(l) 2.57 -0.12 2.90; H(l) -3.34 0.32 3.17; H(l) 0.07 -3.49 2.89"}, "notes": ["Some of the clean face's values are from a cell of another width."], "run_times": ["a search for a fragment's layers with the learned potential PET-MAD (212 atoms): 4,289 s on 16 vCPUs (AMD EPYC).", "anneals by molecular dynamics, and relaxations with a learned potential, and not DFT (156 atoms): 136 s on one shared H100.", "relaxations with a learned potential, and not DFT, 2 runs (156 to 160 atoms): 2 to 3 s each on one shared H100.", "rev-vdW-DF2 relaxation of a slab in our DFT code, 8 runs (156 to 160 atoms): 398 to 971 s each on 16 vCPUs (AMD EPYC, Intel Xeon).", "a run of our DFT code that needed more memory, 3 runs (156 to 160 atoms): 282 to 345 s each on 16 vCPUs (AMD EPYC).", "rev-vdW-DF2 single point on a slab in our DFT code, with a search for lower electronic states, 3 runs (156 to 160 atoms): 291 to 485 s each on 32 vCPUs (AMD EPYC).", "a search for a fragment's poses with the learned potential PET-MAD (104 atoms): 108 s on 16 vCPUs (AMD EPYC).", "a search for a fragment's poses among spectators with the learned potential PET-MAD (160 atoms): 1,090 s on 16 vCPUs (AMD EPYC).", "r²SCAN+rVV10 single point on a slab in our DFT code, with a search for lower electronic states, 2 runs (156 to 160 atoms): 420 to 687 s each on 16 vCPUs (AMD EPYC, Intel Xeon).", "optB88-vdW single point on a slab in our DFT code, with a search for lower electronic states, 2 runs (156 to 160 atoms): 170 to 179 s each on 16 vCPUs (AMD EPYC, Intel Xeon).", "RPBE single point on a slab in our DFT code, with a search for lower electronic states, 2 runs (156 to 160 atoms): 149 to 162 s each on 16 vCPUs (AMD EPYC, Intel Xeon).", "rev-vdW-DF2 single point on a slab in our DFT code, with a search for lower electronic states (156 atoms): 78 s on 16 vCPUs (AMD EPYC).", "rev-vdW-DF2 force constants of an adsorbate by finite differences in our DFT code (160 atoms): 980 s on 16 vCPUs (AMD EPYC)."]}